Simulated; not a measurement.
{"formula": "SnS2", "space_group": "P-3m1", "property": "relaxed structure and ground state", "method": {"name": "r²SCAN", "program": "dft", "spin_orbit_shift_from": {"band gap": "r²SCAN+SOC", "formation energy": "r²SCAN+SOC"}, "in_general": "The crystal is relaxed with density functional theory in a plane-wave PAW code, using r²SCAN, a meta-GGA functional, with spin. DFT starts from a learned potential's guess (PET-MAD or PET-OMat) where that lies near the starting structure, and from the starting structure too where the guess goes far. A few collinear magnetic orders are tried wherever a moment survives, and the relaxation keeps the starting symmetry unless such an order lowers it. All this is at 0 K, for perfectly ordered crystals, without zero-point energy, spin–orbit coupling, a Hubbard U or long-range dispersion forces."}, "structure": {"cell": {"a": 3.673, "c": 6.275}, "sites": [["Sn", "1a", 0, 0, 0], ["S", "2d", "1/3", "2/3", 0.233]], "relaxed_in": "r²SCAN", "starting_structure": "a measured one from the Crystallography Open Database", "before_relaxation": {"space_group": "P-3m1", "cell": {"a": 3.646, "c": 5.893}, "sites": [["Sn", "1a", 0, 0, 0], ["S", "2d", "1/3", "2/3", 0.2473]]}}, "values": {"volume_Å3_per_atom": 24.44, "density_g_per_cm3": 4.14, "formation_energy_eV_per_atom": -0.492, "cohesive_energy_eV_per_atom": 3.55, "band_gap_eV": 1.89, "least_direct_gap_eV": 2.2, "formation_energy_with_spin_orbit_eV_per_atom": -0.486, "band_gap_with_spin_orbit_eV": 1.89, "magnetic_order": "none"}, "measured": ["Measured at 294 K: a = 3.646 Å and c = 5.893 Å (Dalton transactions, 2016; COD 7038079). The relaxed volume is 8.1% larger. In the measured cell, the relaxed fractional coordinates put every atom within 0.09 Å of its measured place."], "notes_on_the_results": {"notes": ["Relaxed SnS₂: space group P-3m1, 3 atoms in the primitive cell, 24.44 Å³ per atom, 4.14 g/cm³", "Neighbours: Sn has 6 S at 2.58 Å [SnS₆ octahedron]. S has 3 Sn at 2.58 Å. The shortest Sn–Sn distance is 3.67 Å.", "The strongest bonds, judged by their lengths, form layers, and the shortest contact between those is S–S at 3.97 Å.", "Formation energy: −0.492 eV per atom, from grey Sn (space group Fd-3m) and orthorhombic S₈ (space group Fddd).", "Magnetism: no moments survive from a start with parallel spins.", "Band gap (r²SCAN): 1.89 eV, indirect, from a point near k = (0.15, 0, 0.14) to a point near k = (0, 0.48, 0.33). The least direct gap is 2.20 eV, at a point near k = (0, 0.48, 0.24). Here k is in the reciprocal axes of the conventional cell.", "Band gap in r²SCAN, with spin–orbit coupling: 1.89 eV, against 1.89 eV without it. With it the least direct gap is 2.20 eV.", "In r²SCAN the coupling raises the formation energy by 0.006 eV per atom, to −0.486."]}, "run_times": {"this_calculation": ["The learned potential PET-MAD, first guess at the structure, which DFT may not use (3 atoms): 9 s on 4 vCPUs (Intel Xeon).", "r²SCAN single point, 2 runs (3 atoms): 1 s (108 k-points) and 4 s (144 k-points, spin-polarised) on 4 vCPUs (Intel Xeon).", "r²SCAN relaxation, 2 runs (3 atoms): 8 s (144 k-points, 10 steps) and 10 s (600 k-points, 6 steps) on 4 vCPUs (Intel Xeon).", "r²SCAN single point with band energies, 2 runs (3 atoms, 144 k-points): 1 s (bands at 31 k-points) and 2 s (bands at 127 k-points) on 4 vCPUs (Intel Xeon).", "r²SCAN+SOC single point with band energies (3 atoms, 108 k-points, bands at 12 k-points): 4 s on 4 vCPUs (Intel Xeon).", "Together these used 2.6 vCPU-minutes."]}}